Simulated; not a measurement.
{"material": "amorphous Hf₅₂Si₂₈La₁₄Ti₆ oxide", "nominal_atomic_percent": {"Hf": 17.75, "La": 4.78, "O": 65.87, "Si": 9.56, "Ti": 2.05}, "how_its_cells_were_made": "The learned potential PET-MAD-S 1.6 cooled 6 melts of about 100 atoms (starting temperature 4300 to 4500 K) at 94 to 98 K/ps, with its pressure corrected to DFT's, to 45% of their starting temperature, and then to 300 K in a few ps. VASP, in r²SCAN+rVV10 without spin, then relaxed each glass's atoms and volume at 0 K. Springs kept the hot anions from pairing. So fast a quench leaves more disorder than a real glass has, and the composition may really crystallise or unmix.", "cell": "Number 2 of 6. One cell's values scatter about the glass's.", "atoms_in_the_cell": {"Hf": 18, "La": 6, "O": 67, "Si": 9, "Ti": 2}, "structure": {"method": "A learned potential's quench, last relaxed in r²SCAN+rVV10 by our DFT code.", "cubic_cell_side_angstrom": 11.096, "positions_angstrom": {"Hf": [[1.97, 9.26, 6.4], [4.15, 7.33, 8.02], [5.52, 3.56, 4.38], [3.44, 8.98, 2.48], [8.5, 8.43, 4.75], [4.85, 10.73, 7.84], [3.45, 3.91, 1.51], [2.02, 1.03, 4.91], [5.05, 9.71, 4.91], [4.2, 2.45, 9.88], [4.56, 1.08, 2.74], [7.38, 3.63, 0.71], [0.2, 7.41, 8.64], [8.22, 6.76, 10.66], [5.33, 5.65, 10.48], [1.41, 1.17, 8.4], [10.19, 2.8, 6.67], [10.8, 6.27, 5.26]], "La": [[7.36, 2.01, 8.66], [1.56, 0.93, 0.91], [7.54, 5.7, 7.44], [10.18, 0.13, 3.4], [10.96, 4.3, 10.93], [6.9, 9.0, 1.55]], "O": [[4.59, 9.08, 0.72], [0.16, 7.94, 10.57], [2.85, 5.72, 2.05], [2.81, 11.04, 7.17], [2.16, 8.05, 8.17], [5.98, 10.75, 6.23], [6.41, 8.02, 5.05], [9.07, 7.72, 1.2], [8.91, 5.22, 0.88], [6.8, 10.64, 8.71], [0.16, 9.97, 1.38], [3.95, 0.56, 4.66], [7.75, 8.76, 10.35], [3.08, 5.4, 7.59], [8.27, 3.26, 2.49], [0.89, 5.59, 9.1], [8.94, 6.84, 6.01], [9.39, 6.6, 8.98], [3.96, 1.92, 0.9], [9.45, 9.92, 5.77], [3.13, 8.97, 4.49], [5.4, 5.48, 3.99], [1.35, 6.37, 4.11], [10.13, 1.24, 1.3], [2.25, 9.35, 10.96], [5.22, 5.98, 6.69], [1.01, 1.92, 6.42], [5.61, 4.43, 1.23], [2.67, 2.95, 8.33], [10.08, 7.6, 3.76], [8.61, 3.62, 7.5], [5.37, 10.28, 2.98], [2.93, 10.82, 2.3], [6.17, 1.95, 3.37], [3.74, 4.31, 10.61], [3.77, 2.99, 3.33], [5.28, 4.14, 8.58], [0.13, 5.9, 1.77], [8.6, 0.14, 10.36], [0.24, 4.62, 6.42], [9.23, 9.55, 8.36], [1.01, 10.46, 5.01], [9.59, 2.46, 4.74], [7.6, 6.92, 3.21], [2.77, 0.95, 9.83], [9.52, 0.96, 7.39], [3.72, 7.09, 10.21], [1.57, 3.35, 0.89], [4.36, 9.29, 9.2], [5.08, 1.5, 8.34], [5.08, 7.8, 2.92], [0.43, 10.35, 7.62], [0.19, 3.06, 8.55], [6.24, 2.37, 10.64], [6.44, 6.9, 0.52], [1.67, 7.95, 1.89], [7.28, 4.92, 10.11], [0.35, 7.73, 6.53], [0.02, 0.94, 10.01], [9.66, 4.99, 3.93], [4.18, 8.85, 6.7], [5.97, 6.9, 8.91], [1.04, 1.48, 3.32], [8.29, 9.77, 3.3], [9.04, 2.67, 10.56], [7.44, 3.98, 4.96], [4.55, 3.44, 6.1]], "Si": [[8.71, 3.65, 3.99], [0.88, 8.8, 0.62], [4.49, 4.6, 7.22], [9.95, 10.48, 7.21], [8.07, 9.99, 9.41], [6.07, 6.9, 3.81], [1.48, 6.38, 2.52], [9.74, 1.2, 10.85], [3.71, 8.7, 10.54]], "Ti": [[1.47, 4.3, 7.89], [9.41, 6.42, 2.37]]}}, "density": {"method": "The volume that VASP's r²SCAN+rVV10 gave after the learned potential's quench.", "known_error": "It was 4% from the measured density (root mean square) in 45 oxide glasses and dense films.", "g_per_cm3": 6.64}, "thermal_conductivity": {"method": "Calculated by the harmonic theory of Allen and Feldman, in r²SCAN+rVV10 without spin, by our plane-wave PAW DFT code. That relaxed the cell's atoms again at its volume, to 0.003 eV/Å, and found its force constants by perturbation theory, at 500 eV and Γ. They were interpolated to 4×4×4 wavevectors, with the long-ranged forces of the Born charges. A mode's diffusivity sums its couplings to the others by the heat flux, and we gave that sum's delta function a Gaussian's standard deviation of 1.2 meV, which is four spacings of the lower half of the modes. The modes have Bose–Einstein statistics, and the structure is frozen at every temperature. Anharmonicity, the long free paths of sound waves, any electrons' heat and a film's interfaces are left out.", "known_error": "It usually reads low, and it failed its check on films. For about 55 bulk oxide glasses at room temperature, it gave a median 0.8 of the measured value, and 0.65 to 1.1 for eight in ten. About a quarter of those were measured as diffusivities, which we multiplied by our own heat capacities. For 19 oxide and nitride films the median was 0.8 too, but that range was 0.5 to 1.6, and it predicted the changes between one laboratory's films no better than assuming none. In–Zn and In–Ga–Zn oxides read 0.45 to 0.75, and no oxide of Hf or Zr could be checked. Other temperatures are nearly unchecked, and the cold values can be much lower still, as Si₃N₄'s was at 100 K.", "cautions": ["Some of these results are doubtful; see the notes after them."], "at_300_k_w_per_m_k": 0.672, "along_x_y_and_z_at_300_k_w_per_m_k": [0.719, 0.642, 0.654], "by_temperature_w_per_m_k": {"100 K": 0.343, "150 K": 0.465, "200 K": 0.557, "250 K": 0.624, "300 K": 0.672, "400 K": 0.733, "500 K": 0.768, "600 K": 0.789}, "notes_on_the_results": {"cautions": ["In this cell, some interpolated modes away from Γ are imaginary, and are left out."]}}, "dielectric_response": {"method": "Perturbation theory in r²SCAN+rVV10 by our DFT code, on a shifted 2×2×2 mesh, with the ions' part from the harmonic modes at Γ. One soft mode can dominate that part in a cell.", "known_error": "These weren't themselves checked against measurements. In 356 oxide cells both constants were a median 2% above those of a method in VASP, whose static constant erred by about 25% against measured oxides. That one was 1.6 to 1.8 times too high for five of nine films with much La or Zr, and only 0.4 to 0.6 of the four highest measured constants, those of Nb₂O₅, SrTa₂O₆, LaLuO₃ and a bismuth borate.", "electronic_dielectric_constant": 3.73, "static_dielectric_constant": 15.4, "mean_born_charges_e": {"Hf": 4.77, "La": 4.19, "O": -2.27, "Si": 3.52, "Ti": 4.68}}, "run_times": ["r²SCAN+rVV10 relaxation, perturbation theory with a field and Allen–Feldman sums in our DFT code (102 atoms): 741 s on 16 vCPUs (AMD EPYC)."]}